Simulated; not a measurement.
{"formula": "Ca2Ni4Ge3Si", "space_group": "P-4m2", "property": "plasma frequency and Fermi velocity", "method": {"name": "r²SCAN", "program": "The DFT code and BoltzTraP2 26.3.1", "known_error": "In our tests on 28 metals, its plasma frequencies missed the measured ones by 13% in the median and were mostly too high, most of all in the magnets Fe and FeSn, at 1.7 and 2.6 times the measured."}, "notes": ["BoltzTraP2 interpolated the bands from 840 irreducible k-points. The sums over the Fermi surface are at 300 K, without spin–orbit coupling. The plasma frequency is Drude's, unscreened. All electrons are taken to have one mean free path λ, which isn't calculated. Correlations that make electrons heavier are left out."], "structure": {"cell": {"a": 4.025, "c": 9.746}, "sites": [["Ca", "2g", 0, 0.5, 0.2519], ["Ni", "1a", 0, 0, 0], ["Ni", "1b", 0.5, 0.5, 0], ["Ni", "2g", 0, 0.5, 0.6244], ["Ge", "1c", 0.5, 0.5, 0.5], ["Ge", "2g", 0, 0.5, 0.8719], ["Si", "1d", 0, 0, 0.5]], "relaxed_in": "r²SCAN", "starting_structure": "a calculated one from the Alexandria database"}, "values": {"plasma_frequency_eV": 5.01, "rms_fermi_velocity_1e5_m_per_s": 5.55, "resistivity_times_mean_free_path_1e-16_ohm_m2": 11.2, "lowest_plasma_frequency_eV": 3.75, "highest_plasma_frequency_eV": 5.53, "resistivity_times_mean_free_path_along_best_axis_1e-16_ohm_m2": 8.68, "resistivity_times_mean_free_path_along_worst_axis_1e-16_ohm_m2": 26.2}, "ground_state": {"method": "r²SCAN", "program": "dft", "energy_above_hull_meV_per_atom": 33, "magnetic_order": "none"}, "notes_on_the_results": {"notes": ["The plasma frequency is 5.53 eV in the ab plane and 3.75 along c, with a root mean square of 5.01. On their own k-mesh, these sums have 0.49 states per eV and atom at the Fermi level.", "The resistivity times λ is 8.68 × 10⁻¹⁶ Ω m² in the ab plane and 26.2 along c, with a harmonic mean of 11.2."]}, "run_times": {"this_property": ["r²SCAN single point with band energies (10 atoms, 294 k-points, bands at 60 k-points): 22 s on 4 vCPUs (AMD EPYC).", "r²SCAN single point with band energies, 6 runs (10 atoms, 294 k-points): from 17 s (bands at 135 k-points) to 30 s (bands at 840 k-points) on 16 vCPUs (AMD EPYC), summing to 2.5 min.", "BoltzTraP2, band interpolation and Boltzmann transport, 4 runs (10 atoms): from 6 s (7 bands, 60 irreducible k-points) to 13 s (8 bands, 840 irreducible k-points) on 4 vCPUs (AMD EPYC), summing to 34 s.", "Together these used 44 vCPU-minutes."]}}